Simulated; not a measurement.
{"material": "ScIn₃ on InGaP₂(001)", "family": "metallic compounds on III–V and II–VI semiconductors", "design": {"semiconductor": "InGaP2", "face": "(001)", "contact": "ScIn3"}, "name": "ScIn₃ on InGaP₂(001)", "semiconductor": "InGaP2", "semiconductor_face": "(001)", "contact": "ScIn3", "contact_structure": "relaxed from COD 1539387", "contact_space_group": "Pm-3m", "spin": "none, so any magnetic order is left out", "terminating_element": null, "segregated_element": null, "method": "Periodic cells of alternating semiconductor and contact, each with two interfaces and its own orientation of the contact, which takes the strain. The learned potential PET-MAD chose each cell's endings and arrangement. Our DFT code then relaxed all but the semiconductor's middle in r²SCAN (PAW, 480 eV). A barrier joins r²SCAN's Fermi level to the bulk's HSE06 band edges through the electrostatic potential in that middle, with spin–orbit coupling in the valence edge. It and the interface energy are means of the cell's two interfaces. The interface energy is against the bulk semiconductor and the strained contact, whose strain energy is the learned potential's, at the chemical potentials given, which are in the middle of any range that is left free, and against the pure element for any added atoms. That with no reservoir has each cell at the potentials that favour it least, of those that the two crystals allow with the difference between the two mixed elements held as given. A relaxation has settled once its forces are under 0.12 eV/Å and the next step promises under 0.03 eV, or once they are under 0.35 eV/Å and two steps have gained under 0.03 eV.", "check_against_measurements": {"summary": "This method failed its comparison with measurements on such contacts. Against 47 published barriers of cleanly laid contacts on III–V crystals, nearly all pure metals and two on an antimony-covered face, it was 0.30 eV off (root mean square), and 0.19 eV too low on average. The difference between two contacts on one crystal was 0.22 eV off, which is worse than the 0.17 eV of predicting none, though the difference between two semiconductors under one metal did beat that. These compounds, the ordered alloys and interface energies are unchecked. So these values are this method's, and aren't known to be a real contact's.", "properties": {}}, "notes": ["with one cell, the barrier is that of the arrangement found, and another search could give a different one", "every interface is clean and at 0 K; the search lets the outer 3 to 4 Å of each crystal mix, which for a reactive metal can take up most or all of the contact, as that may be only 11 Å thick", "the search is short and can miss the lowest arrangement, and the barriers have no image lowering or band bending", "the k-mesh is shifted to leave out the zone's centre, so states at a band's very edge aren't sampled; a negative barrier means that the Fermi level lies in the band, and its size is rough", "VASP supplied the band edges' small steps from the k-mesh to the true extrema, and the spin–orbit shift", "the two mixed elements' chemical potentials differ as the energies of formation of InP and GaP do, or as nearly as the contact allows", "InGaP₂ is an ordered crystal, which stands for the alloy with equal parts"], "caution": "Some of these results are doubtful; see the notes after them.", "electron_barrier_eV": 0.64, "hole_barrier_eV": 1.1, "hse06_band_gap_eV": 1.73, "interface_energy_J_per_m2": 0.03, "interface_energy_with_no_reservoir_J_per_m2": 0.71, "values_are": "means over the cells", "cells_without_a_result": 0, "barrier_standard_error_eV": 0.14, "barrier_standard_error_is": "from the 0.14 eV by which such a contact's cells usually scatter", "chemical_potentials_against_the_elements_eV": {"In": -0.27, "Ga": -0.57, "P": -0.43, "Sc": -0.81}, "cells": [{"contact_face": "(100)", "contact_strains_percent": [-0.3, -0.3], "area_angstrom2": 80.1, "formula": "Ga20In55P46Sc18", "electron_barrier_eV": 0.64, "hole_barrier_eV": 1.1, "interface_energy_J_per_m2": 0.03, "rough_electron_barriers_at_the_semiconductors_upper_and_lower_faces_from_the_field_in_its_middle_eV": [0.56, 0.71], "k_mesh": [4, 4, 1], "largest_force_eV_per_angstrom": 0.089, "relaxation_settled": true, "thickest_mixed_layer_angstrom": 0.1, "contact_atoms": 53, "contact_atoms_over_3.6_angstrom_from_the_semiconductors": 36, "structure_from_the_learned_potential": {"lattice_angstrom": [[4.002, 8.004, 0.0], [-8.004, 4.002, 0.0], [-3.3, 1.279, 39.743]], "species": ["In", "In", "In", "In", "In", "In", "In", "In", "Sc", "Sc", "Sc", "In", "P", "Sc", "Sc", "P", "In", "P", "P", "P", "P", "In", "In", "In", "In", "In", "P", "P", "P", "P", "P", "Ga", "Ga", "Ga", "Ga", "Ga", "P", "P", "P", "P", "P", "In", "In", "In", "In", "In", "P", "P", "P", "P", "P", "Ga", "Ga", "Ga", "Ga", "Ga", "P", "P", "P", "P", "P", "In", "In", "In", "In", "In", "P", "P", "P", "P", "P", "Ga", "Ga", "Ga", "Ga", "Ga", "P", "P", "P", "P", "P", "In", "In", "In", "In", "In", "P", "P", "P", "P", "P", "Ga", "Ga", "Ga", "Ga", "Ga", "P", "P", "P", "P", "P", "Sc", "Sc", "Sc", "Sc", "In", "Sc", "In", "In", "In", "In", "In", "In", "In", "In", "Sc", "Sc", "Sc", "Sc", "In", "In", "In", "In", "In", "In", "In", "In", "In", "In", "In", "In", "Sc", "Sc", "Sc", "Sc", "In", "In", "In", "In"], "cartesian_positions_angstrom": [[-5.533, 4.708, -15.709], [-0.411, 9.679, -15.714], [-3.532, 8.664, -15.692], [-1.547, 2.701, -15.656], [1.444, 3.762, -15.616], [3.424, 7.595, -15.577], [-2.531, 5.645, -15.383], [0.462, 6.716, -15.302], [-2.066, 10.681, -13.512], [-0.484, 4.384, -13.33], [-4.948, 6.581, -13.325], [0.172, 1.292, -13.194], [-3.474, 8.62, -13.105], [-2.876, 1.845, -13.034], [2.409, 6.044, -13.022], [-4.161, 4.23, -12.366], [-1.066, 7.831, -12.322], [1.46, 4.066, -11.574], [2.25, 8.069, -11.454], [-2.217, 3.908, -11.402], [-6.058, 4.011, -11.245], [-1.945, 6.217, -10.029], [-1.918, 9.672, -9.981], [1.983, 5.983, -9.839], [-6.069, 6.179, -9.841], [-2.034, 1.948, -9.718], [-3.963, 6.059, -8.427], [-3.947, 9.972, -8.395], [-0.039, 6.011, -8.33], [-0.056, 9.984, -8.263], [-0.005, 2.027, -8.259], [-4.006, 4.044, -7.061], [-3.992, 8.013, -7.04], [0.029, -0.035, -7.038], [-0.009, 4.039, -6.983], [-0.004, 7.99, -6.981], [-5.988, 4.008, -5.733], [2.015, 4.004, -5.724], [2.025, 7.989, -5.727], [-2.022, 4.013, -5.725], [-2.012, 7.998, -5.707], [-2.001, 10.005, -4.164], [-6.003, 6.003, -4.164], [2.001, 6.003, -4.164], [-2.001, 2.001, -4.164], [-2.001, 6.003, -4.164], [0.0, 10.005, -2.616], [-4.002, 6.003, -2.616], [-4.002, 10.005, -2.616], [0.0, 2.001, -2.616], [0.0, 6.003, -2.616], [-4.002, 4.002, -1.308], [-4.002, 8.004, -1.308], [0.0, 0.0, -1.308], [0.0, 4.002, -1.308], [0.0, 8.004, -1.308], [-6.003, 4.002, 0.0], [2.001, 4.002, 0.0], [2.001, 8.004, 0.0], [-2.001, 4.002, 0.0], [-2.001, 8.004, 0.0], [-2.001, 10.005, 1.549], [-6.003, 6.003, 1.549], [2.001, 6.003, 1.549], [-2.001, 2.001, 1.549], [-2.001, 6.003, 1.549], [0.0, 10.005, 3.098], [-4.002, 6.003, 3.098], [-4.002, 10.005, 3.098], [0.0, 2.001, 3.098], [0.0, 6.003, 3.098], [-4.002, 4.002, 4.406], [-4.002, 8.004, 4.406], [0.0, 0.0, 4.406], [0.0, 4.002, 4.406], [0.0, 8.004, 4.406], [-6.005, 3.955, 5.728], [1.983, 4.048, 5.723], [1.995, 7.948, 5.708], [-1.99, 4.045, 5.73], [-1.983, 7.989, 5.712], [-1.983, 1.979, 7.155], [-6.025, 6.01, 7.176], [-1.99, 9.95, 7.292], [-1.914, 6.045, 7.318], [1.933, 6.012, 7.355], [-4.029, 6.049, 8.714], [-0.019, 1.917, 8.727], [-3.91, 2.018, 8.773], [-4.014, 9.872, 8.85], [-0.02, 6.114, 9.042], [-3.917, 4.052, 9.929], [-0.085, 3.922, 9.992], [-3.873, 11.905, 10.018], [-4.308, 7.864, 10.177], [0.147, 8.429, 10.526], [-5.802, 3.856, 11.347], [-2.034, 4.194, 11.408], [1.634, 3.677, 11.58], [2.397, 7.868, 11.639], [-2.846, 7.834, 12.126], [-0.531, 6.394, 12.171], [0.538, 1.281, 12.624], [-4.942, 9.487, 12.677], [-4.028, 5.577, 12.716], [-2.556, 2.105, 12.895], [-1.608, 9.942, 13.047], [-5.897, 6.953, 14.922], [1.154, 5.919, 14.967], [-1.768, 5.057, 15.003], [-3.821, 11.078, 15.013], [-2.95, 7.933, 15.069], [0.118, 8.721, 15.169], [-4.792, 3.964, 15.176], [-0.775, 2.045, 15.234], [-1.804, 9.936, 17.4], [2.178, 7.926, 17.444], [-3.822, 5.976, 17.44], [0.203, 3.963, 17.454], [-6.79, 4.954, 17.356], [-2.802, 2.948, 17.316], [-4.861, 8.982, 17.268], [-0.827, 6.877, 17.418], [-4.834, 3.948, 19.628], [-0.804, 1.94, 19.629], [-2.834, 7.962, 19.614], [1.179, 5.948, 19.693], [-3.823, 10.928, 19.624], [0.201, 8.971, 19.628], [-5.806, 6.981, 19.626], [-1.836, 4.908, 19.648], [-1.804, 9.926, 21.824], [2.196, 7.93, 21.841], [-3.817, 5.954, 21.827], [0.203, 3.962, 21.875], [-6.789, 4.982, 21.874], [-2.84, 2.934, 21.938], [-4.755, 8.876, 22.025], [-0.896, 6.97, 21.918]]}, "structure_relaxed_in_r2scan": {"lattice_angstrom": [[4.002, 8.004, 0.0], [-8.004, 4.002, 0.0], [-3.315, 1.314, 39.759]], "species": ["In", "In", "In", "In", "In", "In", "In", "In", "Sc", "Sc", "Sc", "In", "P", "Sc", "Sc", "P", "In", "P", "P", "P", "P", "In", "In", "In", "In", "In", "P", "P", "P", "P", "P", "Ga", "Ga", "Ga", "Ga", "Ga", "P", "P", "P", "P", "P", "In", "In", "In", "In", "In", "P", "P", "P", "P", "P", "Ga", "Ga", "Ga", "Ga", "Ga", "P", "P", "P", "P", "P", "In", "In", "In", "In", "In", "P", "P", "P", "P", "P", "Ga", "Ga", "Ga", "Ga", "Ga", "P", "P", "P", "P", "P", "In", "In", "In", "In", "In", "P", "P", "P", "P", "P", "Ga", "Ga", "Ga", "Ga", "Ga", "P", "P", "P", "P", "P", "Sc", "Sc", "Sc", "Sc", "In", "Sc", "In", "In", "In", "In", "In", "In", "In", "In", "Sc", "Sc", "Sc", "Sc", "In", "In", "In", "In", "In", "In", "In", "In", "In", "In", "In", "In", "Sc", "Sc", "Sc", "Sc", "In", "In", "In", "In"], "cartesian_positions_angstrom": [[-5.514, 4.668, -15.678], [-0.387, 9.649, -15.668], [-3.512, 8.649, -15.692], [-1.542, 2.662, -15.659], [1.46, 3.707, -15.649], [3.443, 7.57, -15.557], [-2.506, 5.63, -15.352], [0.489, 6.654, -15.303], [-2.091, 10.639, -13.483], [-0.437, 4.31, -13.355], [-5.018, 6.571, -13.277], [0.156, 1.249, -13.167], [-3.486, 8.576, -13.103], [-2.886, 1.836, -13.012], [2.422, 6.067, -12.964], [-4.165, 4.214, -12.421], [-1.03, 7.764, -12.332], [1.458, 4.092, -11.537], [2.232, 8.088, -11.42], [-2.237, 3.915, -11.405], [-6.037, 4.085, -11.274], [-1.944, 6.241, -10.065], [-1.932, 9.656, -10.068], [1.984, 5.999, -9.818], [-6.056, 6.202, -9.825], [-2.054, 1.972, -9.717], [-3.951, 6.062, -8.417], [-3.928, 9.987, -8.4], [-0.049, 6.02, -8.322], [-0.087, 9.999, -8.278], [-0.011, 2.034, -8.262], [-4.012, 4.044, -7.066], [-3.99, 8.024, -7.049], [0.02, -0.036, -7.042], [-0.011, 4.044, -6.984], [-0.009, 8.005, -6.991], [-5.996, 4.01, -5.724], [2.014, 4.005, -5.717], [2.015, 7.997, -5.72], [-2.022, 4.014, -5.714], [-2.014, 8.003, -5.7], [-2.001, 10.005, -4.164], [-6.003, 6.003, -4.164], [2.001, 6.003, -4.164], [-2.001, 2.001, -4.164], [-2.001, 6.003, -4.164], [0.0, 10.005, -2.616], [-4.002, 6.003, -2.616], [-4.002, 10.005, -2.616], [0.0, 2.001, -2.616], [0.0, 6.003, -2.616], [-4.002, 4.002, -1.308], [-4.002, 8.004, -1.308], [0.0, 0.0, -1.308], [0.0, 4.002, -1.308], [0.0, 8.004, -1.308], [-6.003, 4.002, 0.0], [2.001, 4.002, 0.0], [2.001, 8.004, 0.0], [-2.001, 4.002, 0.0], [-2.001, 8.004, 0.0], [-2.001, 10.005, 1.549], [-6.003, 6.003, 1.549], [2.001, 6.003, 1.549], [-2.001, 2.001, 1.549], [-2.001, 6.003, 1.549], [0.0, 10.005, 3.098], [-4.002, 6.003, 3.098], [-4.002, 10.005, 3.098], [0.0, 2.001, 3.098], [0.0, 6.003, 3.098], [-4.002, 4.002, 4.406], [-4.002, 8.004, 4.406], [0.0, 0.0, 4.406], [0.0, 4.002, 4.406], [0.0, 8.004, 4.406], [-6.002, 3.956, 5.725], [1.993, 4.04, 5.705], [1.997, 7.962, 5.695], [-1.991, 4.032, 5.723], [-1.983, 7.993, 5.703], [-1.987, 1.975, 7.185], [-6.026, 6.011, 7.185], [-1.966, 9.947, 7.3], [-1.898, 6.038, 7.305], [1.956, 6.012, 7.326], [-4.012, 6.053, 8.701], [-0.009, 1.938, 8.738], [-3.914, 1.998, 8.81], [-3.996, 9.887, 8.823], [0.017, 6.099, 8.972], [-3.887, 4.063, 9.925], [-0.075, 3.958, 10.011], [-3.858, 11.912, 10.008], [-4.287, 7.882, 10.148], [0.161, 8.328, 10.531], [-5.78, 3.881, 11.342], [-2.026, 4.248, 11.399], [1.694, 3.638, 11.542], [2.422, 7.882, 11.627], [-2.892, 7.868, 12.126], [-0.667, 6.397, 12.314], [0.522, 1.286, 12.595], [-4.961, 9.495, 12.68], [-4.115, 5.645, 12.721], [-2.597, 2.172, 12.871], [-1.616, 9.946, 13.036], [-5.925, 6.908, 14.991], [1.149, 5.876, 14.966], [-1.826, 5.063, 15.021], [-3.816, 11.082, 14.997], [-2.985, 7.945, 15.085], [0.128, 8.684, 15.154], [-4.792, 3.946, 15.172], [-0.821, 2.054, 15.215], [-1.823, 9.935, 17.419], [2.168, 7.925, 17.456], [-3.863, 5.972, 17.481], [0.18, 3.962, 17.486], [-6.812, 4.936, 17.395], [-2.83, 2.956, 17.333], [-4.888, 8.982, 17.312], [-0.833, 6.879, 17.415], [-4.847, 3.956, 19.648], [-0.798, 1.928, 19.651], [-2.83, 7.965, 19.63], [1.165, 5.952, 19.713], [-3.838, 10.935, 19.647], [0.192, 8.967, 19.642], [-5.822, 6.99, 19.656], [-1.839, 4.898, 19.665], [-1.818, 9.933, 21.825], [2.181, 7.947, 21.855], [-3.808, 5.957, 21.819], [0.181, 3.955, 21.877], [-6.796, 4.984, 21.912], [-2.846, 2.935, 21.97], [-4.757, 8.877, 22.075], [-0.893, 6.974, 21.927]]}}], "notes_on_the_results": {"notes": ["the search could add or remove atoms at the chemical potentials given, as if from a reservoir, and the interface energy includes what that gained; had the two crystals been their only source, with pure elements left over or the alloy's proportions shifted, the same cells would give 0.71 J/m², or less if those elements reacted in turn", "along (001) this ordered alloy is a stack of pure planes, and the search tried only three of each face's four endings, so which parent compound's layer meets the contact, and a surplus of up to a plane, may come from that limit or from only a slight preference"]}, "run_times": ["structure search with the learned potential PET-MAD (139 atoms): 860 s on 16 vCPUs (AMD EPYC).", "r²SCAN relaxation in our DFT code (139 atoms): 165 s on 16 vCPUs (Intel Xeon).", "r²SCAN single point in our DFT code (139 atoms): 1,660 s on 16 vCPUs (Intel Xeon)."]}